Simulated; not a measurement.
{"formula": "Mg3CdTe4", "space_group": "P-4m2", "property": "point defect", "of": {"defect": "Te vacancy", "site": ["Te", "2g", 0, 0.5, 0.6285]}, "method": {"name": "DD-RSH-CAM supercell at one k-point, with the atoms held where r²SCAN+rVV10 left them after a search in PBEsol, and corrected for its size", "program": "VASP 6.6.1, with our DFT code for the band gap and the permittivities, and pydefect 0.10.1 for the correction", "known_error": "Seven anion vacancies' levels were 0.2 eV from measured ones on average."}, "notes": ["Charges from +2 to −4 were calculated, in a supercell of 48 atoms whose images lie 10.2 Å apart. There, at one mean-value k-point, away from Γ, VASP relaxed 21 defect structures with PBEsol, and then, with r²SCAN+rVV10, the best at each charge that the defect held. A relaxation stops, often at its first step in the second functional, once it is predicted to gain under 4 meV more in the first or 8 meV in the second, and that gain is counted. One that runs out of steps may have up to 50 meV left. The size correction (after Kumagai and Oba) uses a static permittivity of 7.8 to 7.9 by axis. Of two sites it is on the one that is lowest at a charge of +2, by 0.32 eV in PBEsol. Its other charges were started only there, and on another site its levels may differ.", "VASP then ran DD-RSH-CAM on six of the defect's structures and on the perfect cell, with the atoms held. Those are the states that were stable in r²SCAN or might become so, and the hybrid hasn't tested any other charge. The valence-band top is the perfect cell's highest level, moved by r²SCAN's step from its k-point to the true top, and the gap of 3.4 eV is DD-RSH-CAM's by our DFT code. These values leave out spin–orbit coupling, which narrows the ground state's gap by 0.25 eV. DD-RSH-CAM's share of exact exchange falls from 100% at short range to 18% at long range, which is the inverse of the crystal's electronic permittivity, and is half way between at 0.4 Å.", "Only the nearest neighbours are listed, so longer bonds may be left out.", "The remaining notes are on the crystal's structure and ground state.", "The gap in r²SCAN+rVV10 is typically 20 to 30% too narrow, by our tests.", "With spin–orbit coupling a gap in r²SCAN+rVV10 is usually too narrow, so it needn't be nearer the real one than the gap without."], "caution": "Some of these results are doubtful; see the notes after them.", "structure": {"cell": {"a": 4.571, "c": 12.894}, "sites": [["Mg", "1a", 0, 0, 0], ["Mg", "2f", 0.5, 0.5, 0.2484], ["Cd", "1d", 0, 0, 0.5], ["Te", "2g", 0, 0.5, 0.1243], ["Te", "2g", 0, 0.5, 0.6285]], "relaxed_in": "r²SCAN+rVV10", "starting_structure": "a calculated one, made by putting other elements into a structure from the Materials Project or the Crystallography Open Database and relaxing it with the learned potential PET-OMat"}, "values": {"host_band_gap_eV": 3.4, "stable_charges": [2, 0, -1, -2], "transition_levels": [{"charges": "+2/0", "above_valence_band_eV": 1.67, "below_conduction_band_eV": 1.73}, {"charges": "0/-1", "above_valence_band_eV": 2.98, "below_conduction_band_eV": 0.41}, {"charges": "-1/-2", "above_valence_band_eV": 3.12, "below_conduction_band_eV": 0.28}]}, "ground_state": {"method": "r²SCAN+rVV10", "program": "our DFT code", "energy_above_hull_meV_per_atom": 2, "magnetic_order": "none"}, "notes_on_the_results": {"notes": ["As the Fermi level rises through the gap, the defect's charge goes from +2 to 0, then −1, then −2. (+2/0) lies 1.67 eV above the valence-band top and 1.73 eV below the conduction-band bottom. It takes more than one electron at once (negative U), and there the charge +1 lies 0.39 eV higher. (0/−1) lies 2.98 eV above the valence-band top and 0.41 eV below the conduction-band bottom. (−1/−2) lies 3.12 eV above the valence-band top and 0.28 eV below the conduction-band bottom.", "Counting from the valence-band top, the study from r²SCAN+rVV10's energies, in HSE06's gap of 2.8 eV, has (+2/0) at 1.11 eV; (0/−1) at 2.48 eV; (−1/−2) at 2.75 eV. That puts (+2/0) 1.66 eV, (0/−1) 0.30 eV and (−1/−2) 0.02 eV below HSE06's conduction-band bottom.", "At a charge of +2, its 2 nearest Mg (at first 2.78 Å away) move about 0.7 Å outwards, and its 2 nearest Cd (at first 2.82 Å away) move about 0.75 Å outwards. At a charge of 0, its 2 nearest Mg (at first 2.78 Å away) move about 0.15 Å outwards, and its 2 nearest Cd (at first 2.82 Å away) move about 0.85 Å inwards. At a charge of −1, with one unpaired electron and 42% of the atoms' spin on one Cd, one Mg and one Te, one Cd atom nearby moves 1.4 Å towards the site, and then has 1 Cd at 2.92 Å, 2 Te at 3.08 Å and 2 Mg at 3.31 to 3.33 Å. At a charge of −2, one Cd atom nearby moves 1.6 Å towards the site, and then has 1 Cd at 2.73 Å, 2 Te at 3.13 to 3.16 Å and 2 Mg at 3.19 Å.", "That near the conduction-band bottom, and at so high a charge, (−1/−2) may not lie in the gap at all, given the error of the correction for the cell's size.", "The charge −1 is stable by only 0.07 eV, which is within this method's error, so it may not be stable at all."]}, "run_times": {"this_property": ["Our DFT code, r²SCAN DFPT permittivity and Born charges with their ground state (8 atoms, 72 k-points, further k-points of its own for the field's response): 69 s on 4 vCPUs (AMD EPYC 9R45).", "Our DFT code, RPA@r²SCAN dielectric matrix at one q-point with its ground state (8 atoms, 4 k-points, 1,124 empty bands, 150 eV screening cutoff): 30 s on 16 vCPUs (AMD EPYC).", "Our DFT code, DD-RSH-CAM single point (8 atoms, 36 k-points): 33 s on 16 vCPUs (AMD EPYC).", "Our DFT code, DD-RSH-CAM's screened stand-in single point with band energies (8 atoms, 36 k-points, bands at 2 k-points): 48 s on 16 vCPUs (AMD EPYC).", "Our DFT code, r²SCAN single point, 2 runs (8 atoms): 7 s (32 k-points) and 13 s (128 k-points) on 4 vCPUs (Intel Xeon).", "Our DFT code, r²SCAN single point with band energies, 3 runs (8 atoms): from 9 s (32 k-points, bands at 3 k-points) to 15 s (147 k-points, bands at 4 k-points) on 4 vCPUs, summing to 38 s.", "Our DFT code, HSE06 single point with band energies (8 atoms, 36 k-points, bands at 2 k-points): 54 s on 16 vCPUs (AMD EPYC).", "Our DFT code, r²SCAN DFPT Γ-point phonons, permittivity and Born charges with their ground state (8 atoms, 72 k-points, further k-points of its own for the field's response): 49 s on 16 vCPUs (AMD EPYC).", "pydefect, finite-size charge corrections, 28 runs: 1 to 3 s each on 4 vCPUs, summing to 69 s.", "Its runs, timed or not, include those on the perfect crystal, and the semilocal search for the defect's structures."]}}